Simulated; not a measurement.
{"formula": "LaAuSb", "space_group": "P6_3/mmc", "property": "Mössbauer parameters", "of": {"nucleus": "197Au"}, "method": {"name": "r²SCAN+rVV10", "program": "dft", "known_error": "Those of linear gold(I) were 11 to 38% too small, and those of square-planar gold(III) up to 1.9 mm/s off, most of all where the measured one is near zero."}, "notes": ["Spin–orbit coupling is left out, which can move the gradients at and beside Au and Sb. In our tests it moved some heavy elements' by next to nothing, and Bi's in Bi₂Se₃ by over half.", "The line was fitted to shifts from −1.47 to +2.45 mm/s, so one outside that range may be further off."], "structure": {"cell": {"a": 4.662, "c": 16.991}, "sites": [["La", "2a", 0, 0, 0], ["La", "2b", 0, 0, 0.25], ["Au", "4f", "1/3", "2/3", 0.1611], ["Sb", "4f", "1/3", "2/3", 0.6115]], "relaxed_in": "r²SCAN+rVV10", "starting_structure": "a measured one from the Crystallography Open Database"}, "values": {"sites": {"Au": {"isomer_shift_mm_per_s": null, "quadrupole_splitting_mm_per_s": -0.7, "Vzz_1e21_V_per_m2": -6.56, "asymmetry": 0, "Vzz_axis": "along c (towards a neighbouring Au)"}}}, "ground_state": {"method": "r²SCAN+rVV10", "program": "dft", "energy_above_hull_meV_per_atom": 4, "magnetic_order": "none"}, "notes_on_the_results": {"notes": ["The parameters are for atoms at rest. Velocities are for the γ ray of 77.3 keV. The splitting has the sign of eQVzz, for the ground level's tabulated quadrupole moment Q of +547 mb (Stone, IAEA, INDC(NDS)-0833, 2021).", "At Au the isomer shift comes out as +3.28 mm/s.", "By Löwdin's projections in the DFT code, Au's d orbitals hold 9.61 electrons, and dxy + dx²−y² − (dxz + dyz)/2 − dz² is −0.06, with z along the axis of Vzz. These counts move charge from anions to cations, so they compare only between sites with like neighbours, and to about 0.03 electron. A positive imbalance makes Vzz more positive, but uneven p orbitals, which aren't counted, often outweigh it.", "The isomer shift is against a source in Pt, from the density at the nucleus by a straight line that is fitted to the measured shifts of 12 sites. It misses those by nearly a fifth of their range, so the shift isn't given as a value."]}, "run_times": {"this_property": ["r²SCAN+rVV10 single point with electric field gradients (12 atoms, 784 k-points): 2.1 min on 4 vCPUs (Intel Xeon).", "r²SCAN+rVV10 single point with electric field gradients on a coarser k-mesh as a check (12 atoms, 363 k-points): 69 s on 4 vCPUs (Intel Xeon).", "r²SCAN+rVV10 single point (12 atoms, 363 k-points): 30 s on 4 vCPUs (AMD EPYC).", "Together these used 15 vCPU-minutes."]}}